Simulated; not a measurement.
{"property": "binding energies and charge levels of a defect pair", "host": "wurtzite GaN", "formula": "GaN", "space_group": "P6_3mc", "defect": "Si on a site of Ga next to Zn on a site of Ga", "symbol": "Si_Ga–Zn_Ga", "method": "The defects' values and the gaps are calculated by DFT, and not measured. The main ones are the hybrid HSE06's, with r²SCAN's beside them where those were obtained. The program is the DFT code, a plane-wave PAW code, at 420 eV, with one mean-value k-point in each supercell. In every functional the cell is held at r²SCAN's lattice, and the host's sites and the distances between them are r²SCAN's. At each charge r²SCAN relaxed many starts in the small cell (sites, bonds made or broken, spins and random moves), and the best of those in the main cell. HSE06 then relaxed the best few at the charges that might be stable, with further starts where a carrier might settle on one atom. Charged cells have Kumagai and Oba's correction (Phys. Rev. B 89, 195205), by our own code, with the static permittivity. Band edges are the perfect crystal's in the same functional, a hybrid's from a coarse mesh plus r²SCAN's change to a fine one, and they aren't shifted to the measured gap. As a check of the size, r²SCAN's lowest structures were relaxed again in the large cell. There is no spin–orbit coupling, dispersion term or vibrational energy. Each run's spin is collinear and fixed. Open shells with no net spin were tried only on dangling bonds in a covalent crystal, or where some moments had turned over by themselves. Holes on separate anions were mostly tried only with parallel spins, so their net spin is undecided.", "known_error": "Against 60 measured levels of pairs, most of them in Si and none a deep one in an oxide, this method's HSE06 missed by 0.09 eV on average and by at most 0.42, so close levels or spins may be in the wrong order, and 14 of the 60 came out metastable or at or beyond a band's edge. Against 18 measured binding energies HSE06 missed by 0.21 eV on average and by at most 0.74, nearly always binding too strongly. Other functionals' values weren't checked against measurements. Levels in wide-gap oxides and nitrides are probably less sure, since they move with the share of exact exchange. The large cell moved about 95% of r²SCAN's levels and bindings by 0.09 eV or less, though it tends to move a layered host's further. Searching 61 defects again, with three times the random moves, found a lower state in HSE06 for 5 of them, by 0.2 to 0.5 eV, and at 7 of 183 stable charges.", "definitions": "The two parts are nearest neighbours of their kinds of site, and an interstitial lies beside its partner or on an atom beside it. A binding energy is the separate parts' energy less the pair's, so it's positive where they attract. At a fixed charge the parts share it in the cheapest way that their counted states allow, which may leave a hole (h⁺) or an electron (e⁻) to the crystal. At a given Fermi level each has its own stable charge, and electrons come and go at that level. A neutral defect is the lowest of its neutral state and its charged ones with their carriers given to the crystal, at the band's edge or self-trapped. Each charge has the lowest sites, shape and spin that were found for it, so a level may join states on unlike sites. Levels are thermodynamic. Stable charges, structures and unlabelled values are HSE06's. A level at or just beyond an edge is of a localised state, and may lie inside the real gap, above all where HSE06's is too narrow. Another functional's values are for the same charges, from its own valence band, and may lie outside its own gap. They're left out where no such state was obtained in it, or its lowest isn't counted. A state isn't counted if a carrier has over 30% of its weight spread on the far half of the atoms, so shallow, hydrogen-like levels are missing, and such a donor or acceptor shows as charged across the gap. Nor is one in which the host breaks down at an extreme charge, by joining its anions with more holes than the parts bring or by further atoms leaving their sites, though most that have a milder charge's shape do count, as do most pairs with v_O at +2. Such states weren't searched in full. A state's energy is its cell's less the perfect cell's, with its electrons exchanged at the valence band's top and no reservoir for its atoms. Its nearest atoms are in Å from its middle. An atom's moment is the spin in its share of the cell, which can be a neighbour's dangling bond's. A small v is a vacancy.", "notes_with_values_in_HSE06_unless_they_name_another_method": [], "band_gap_eV": {"HSE06": 3.2, "r2SCAN": 2.35}, "binding_energies": {"at_fixed_charge": [{"reaction": "Si_Ga(+1) + Zn_Ga(-1) → Si_Ga–Zn_Ga(0)", "binding_eV": {"HSE06": 0.56, "r2SCAN": 0.55, "r2SCAN_in_the_large_cell": 0.54}}], "by_fermi_level_in_HSE06": [{"fermi_level": "the valence band's top", "reaction": "Si_Ga(+1) + Zn_Ga(0) + e⁻ → Si_Ga–Zn_Ga(0)", "binding_eV": {"HSE06": 0.22}}, {"fermi_level": "mid-gap", "reaction": "Si_Ga(+1) + Zn_Ga(-1) → Si_Ga–Zn_Ga(0)", "binding_eV": {"HSE06": 0.56}}, {"fermi_level": "the conduction band's bottom", "reaction": "Si_Ga(+1) + Zn_Ga(-1) → Si_Ga–Zn_Ga(0)", "binding_eV": {"HSE06": 0.56}}], "between_neutral_defects_in_HSE06": {"binding_eV": {"HSE06": 3.42}, "with_their_carriers_in_the_crystal": ["Si_Ga(+1)"]}, "further_apart_in_r2SCAN": {"charge": 0, "about": "Some pairings beyond nearest neighbours, on the nearest pair's kinds of site, each relaxed once at its spin, with no search. A negative energy means that it's bound more strongly.", "pairings": [{"sites_apart_Å": 4.5, "energy_above_the_nearest_pair_eV": {"r2SCAN": 0.21}}, {"sites_apart_Å": 4.5, "energy_above_the_nearest_pair_eV": {"r2SCAN": 0.22}}, {"sites_apart_Å": 4.5, "energy_above_the_nearest_pair_eV": {"r2SCAN": 0.23}}]}}, "stable_charges_in_HSE06": [0], "charge_transition_levels": [], "parts_alone": {"Si_Ga": {"stable_charges_in_HSE06": [1], "charge_transition_levels": []}, "Zn_Ga": {"stable_charges_in_HSE06": [0, -1], "charge_transition_levels": [{"transition": "(0/-1)", "above_valence_band_eV": {"HSE06": 0.34, "r2SCAN": 0.2, "r2SCAN_in_the_large_cell": 0.19}, "below_conduction_band_in_HSE06_eV": 2.86}]}}, "states": [{"method": "HSE06", "charge": 1, "stable_for_fermi_levels_eV": null, "net_spin_μB": 1, "structure": "One Zn lies on a 4-fold site of Ga, with 4 N at 1.97 to 2.22 Å. One Si lies on a 4-fold site of Ga, with 4 N at 1.75 to 1.80 Å. Those two atoms are 3.18 Å apart. Its largest moments, in μB, are 0.59 on N.", "energy_eV": {"HSE06": 3611.234}, "of_which_Kumagai_Oba_correction_eV": 0.109}, {"method": "HSE06", "charge": 0, "stable_for_fermi_levels_eV": [0.0, 3.2], "net_spin_μB": 0, "structure": "One Si lies on a 4-fold site of Ga, with 4 N at 1.74 to 1.80 Å. One Zn lies on a 4-fold site of Ga, with 4 N at 2.01 to 2.10 Å. Those two atoms are 3.18 Å apart.", "energy_eV": {"HSE06": 3611.177}, "of_which_Kumagai_Oba_correction_eV": 0, "nearest_atoms": ["Si -0.81 -1.37 -0.01", "Zn 0.81 1.37 0.01", "N -0.86 0.26 -0.61", "N 0.66 -2.22 -0.59", "N -2.26 -2.24 -0.58", "N -0.80 -1.38 1.78", "N 2.45 0.43 -0.66", "N 0.79 3.27 -0.66", "N 0.80 1.38 2.03"]}], "search": {"charges_tried": [-2, -1, 0, 1, 2], "r2SCAN_relaxations_in_the_small_cell": 218, "r2SCAN_relaxations_in_the_main_cell": 8, "HSE06_relaxations": 4}, "host_crystal": {"lattice": "relaxed in r²SCAN", "primitive_cell_Å": ["3.1830 0.0000 0.0000", "-1.5915 2.7566 0.0000", "0.0000 0.0000 5.1833"], "atoms_Å": ["Ga 0.0000 1.8377 0.0001", "Ga 1.5915 0.9189 2.5917", "N 0.0000 1.8377 1.9530", "N 1.5915 0.9189 4.5447"], "static_permittivity_in_r2SCAN_xx_yy_zz": [9.6, 9.6, 10.6], "supercells": {"small": {"atoms": 72, "nearest_image_Å": 9.9}, "main": {"atoms": 156, "nearest_image_Å": 12.6, "matrix": [[3, -1, 1], [-2, -3, 2], [1, -2, -2]], "k_point": [0.23, 0.27, 0.25]}, "large": {"atoms": 312, "nearest_image_Å": 16.4}}}, "run_times": ["search of many r²SCAN relaxations, four at a time, in the small cell, 9 runs (72 atoms): 606 to 861 s each on 16 vCPUs (AMD EPYC).", "r²SCAN relaxation, in the main cell, 13 runs: 39 to 149 s each on 8 vCPUs (AMD EPYC).", "HSE06 band edges, in the primitive cell (4 atoms): 11 s on 32 vCPUs (AMD EPYC).", "r²SCAN band edges, in the primitive cell, 2 runs (4 atoms): 6 to 9 s each on 32 vCPUs (AMD EPYC).", "HSE06 relaxation, in the main cell, 5 runs: 6 to 20 s each on one H100.", "r²SCAN relaxation, in the large cell: 58 s on 32 vCPUs (AMD EPYC).", "r²SCAN relaxation, in the large cell, 2 runs: 5 to 9 s each on one H100."]}